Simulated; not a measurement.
{"title": "BH₃(g) → BH₂* + H*, at two bonded surface atoms (bare Ge and bare Ge) on otherwise H-covered Si(110)", "sort": "dissociative adsorption", "process": "epitaxy on Si from the vapour, or its doping, pretreatment or contamination", "equation": "BH₃(g) → BH₂* + H*", "surface": "H-covered Si(110): unreconstructed. Each dangling bond bears H, except at the reacting site. The site is two bonded surface atoms (Ge and Ge), which are bare. What it costs to uncover a site isn't counted. In the equation, * marks a group on the surface.", "molecules": ["borane"], "series": [{"series": "dissociative adsorption, as the site's atoms change (reaction: BH₃(g) → BH₂* + H*; crystal: Si; face: (110); cover of the other sites: H; site: two bonded surface atoms)", "what_changes": "the site's atoms", "here": "at two bonded surface atoms (bare Ge and bare Ge)"}, {"series": "dissociative adsorption, as the face changes (reaction: BH₃(g) → BH₂* + H*; crystal: Si; cover of the other sites: H; site's atoms: Ge and Ge)", "what_changes": "the face", "here": "(110), at two bonded surface atoms (bare Ge and bare Ge)"}, {"series": "dissociative adsorption, as the reaction changes (crystal: Si; face: (110); cover of the other sites: H; at two bonded surface atoms (bare Ge and bare Ge))", "what_changes": "the reaction", "here": "BH₃(g) → BH₂* + H*"}], "method": {"slab": "The slab has 5 atomic layers, and was built at the bulk's r²SCAN+rVV10 lattice constants. Its lowest layer is held, as is the underside's ending of H. The top's reconstruction and cover were chosen, and weren't tested against others. For this record DFT relaxed all but the 24 held atoms of the slab's 82 (Ge₂Si₅₈H₂₂), in a periodic cell of 11.53 by 10.87 Å at 90° (1.25 nm²) that is 25 Å high.", "dft": "Plane-wave PAW DFT in our DFT code, with a cutoff of 510 eV (around which the plane waves fade out), a 2×2 mesh of k-points shifted from Γ by 0.5 and 0.5 of a step, Gaussian smearing of 0.02 eV and a dipole correction. Each gas is one molecule in a box, at the same cutoff. Structures were converged on r²SCAN+rVV10's own forces, to 0.03 eV/Å unless a doubt says otherwise, by our optimiser, in which a learned potential only chooses the next point. Each energy is then a single point with a search for lower electronic states, magnetic ones included. The values in HSE06-D3(BJ), rev-vdW-DF2 and RPBE are such single points on r²SCAN+rVV10's structures, and not those methods' own minima or saddles. RPBE has no dispersion term, so can put a state that dispersion binds, as it does a large adsorbed molecule, far too high.", "search": "Paths were searched with the potential PET-MAD (PET-MAD-S 1.6, learned from r²SCAN without spin), with D3(BJ) added. From 2 choices of reacting atoms it relaxed 104 poses with the bonds half made, tried to climb from 10 of them to saddles, and drove the bonds from 10 other starts, and found 8 paths, repeats included. 2 of the lowest paths were then tried in DFT. The record gives one that runs downhill from the gas if there is one, and otherwise the lowest, preferring those without side reactions. Each saddle has a negative curvature in DFT, and was followed down on both sides. A lower path, or another reaction altogether, may exist. Any barrier between the gas and the path's start wasn't searched for in DFT.", "clusters": "A value “on a cluster” is the slab's in HSE06-D3(BJ), plus the named method's less HSE06-D3(BJ)'s on H15BGe2Si4, which is cut from each structure around the reacting atoms, with H on its 10 cut bonds. A gas is its own cluster. Those runs are our DFT code's, all-electron and scalar-relativistic, with the functionals in x2c-TZVPPall with added diffuse functions, and with no counterpoise correction. CCSD(T) is on restricted Hartree–Fock orbitals, with a frozen core and frozen natural orbitals, in x2c-TZVPPall, and MP2 adds the step to x2c-QZVPPall with diffuse functions, without extrapolating. Whatever the cluster leaves out, such as most of a molecule's binding by dispersion, stays the hybrid's. As a test of the cut, the change from r²SCAN+rVV10 to HSE06-D3(BJ) in the reaction energy differs by 0.00 eV between cluster and slab, or 0% of that value.", "zero_point_terms": "They are harmonic, from the vibrations of 12 atoms at and around the reacting bonds, with all the others held. Each is for r²SCAN+rVV10's own states, and needn't suit a method whose value is between others.", "warnings": "The optimiser's points go through the program's interface for dynamics, which can warn of a trajectory's energy whenever the search jumps to an unrelated structure. A real change of electronic state at a given structure shows against its single point, and is then listed as a doubt."}, "known_errors": ["This sort of step missed our check against measurements. Against 3 measured activation energies of hydrides' and HCl's sticking on Si(001) and Ge(001), with zero-point terms added and the lowest of our mechanisms for each, r²SCAN+rVV10 was off by 0.33 eV on average (98% of their mean size), and too low in each. On the same structures the error was 0.26 eV (77%) in HSE06-D3(BJ), 0.21 eV (62%) in rev-vdW-DF2, 0.19 eV (57%) in RPBE. An apparent activation energy of sticking is only a rough measure of the saddle's energy from the gas.", "In 94 random steps of this kind, a second search with two to four times the tries found a path more than 0.1 eV lower, or one with no barrier, in 6, where barriers averaged 1.0 eV. Six slower ones hadn't ended, and neither search can find a mechanism that wasn't among its routes.", "On our structures, mostly of non-metals, VASP's single points repeated 133 of r²SCAN+rVV10's barriers to 0.008 eV on average (1% of their mean size), and 159 reaction energies to 0.012 eV (1%). A finer k-mesh moved such values by under 0.01 eV on average (under 1%), and by 0.17 eV at most.", "Energies are electronic ones, extrapolated to no smearing, with no zero-point, thermal or entropy terms and no spin–orbit coupling. They hold for this slab and coverage, and the slab's size wasn't varied for this case."], "reacting_bonds": {"site_and_mechanism": "BH₂ goes to a surface Ge atom and H to the other", "bonds_to_form": ["B83–Ge2", "H84–Ge5"], "bonds_to_break": ["B83–H84"]}, "outcome": "One saddle was found on the path.", "values": [{"quantity": "barrier", "definition": "The energy of the saddle less that of the path's start.", "eV": {"r²SCAN+rVV10": 0.08, "CCSD(T) on a cluster": 0.0, "HSE06-D3(BJ)": 0.07, "rev-vdW-DF2": 0.13, "RPBE": 0.15, "ωB97M-V on a cluster": 0.01}, "agreement": "The slab's 3 methods with dispersion span 0.06 eV.", "zero_point_term_to_add_eV": {"r²SCAN+rVV10": -0.05}}, {"quantity": "saddle's energy from the gas", "definition": "The energy of the saddle less that of the reactants apart. It's negative where the saddle lies below the gas's level.", "eV": {"r²SCAN+rVV10": -1.23, "CCSD(T) on a cluster": -1.15, "HSE06-D3(BJ)": -1.22, "rev-vdW-DF2": -0.92, "RPBE": -0.54, "ωB97M-V on a cluster": -1.11}, "agreement": "The slab's 3 methods with dispersion agree on the sign, and span 0.31 eV, or 25% of r²SCAN+rVV10's value. RPBE, without dispersion, has the same sign as r²SCAN+rVV10.", "zero_point_term_to_add_eV": {"r²SCAN+rVV10": 0.06}}, {"quantity": "reverse barrier", "definition": "The energy of the saddle less that of the path's end.", "eV": {"r²SCAN+rVV10": 0.32, "CCSD(T) on a cluster": 0.37, "HSE06-D3(BJ)": 0.32, "rev-vdW-DF2": 0.32, "RPBE": 0.33, "ωB97M-V on a cluster": 0.38}, "agreement": "The slab's 3 methods with dispersion span 0.00 eV, or 0% of r²SCAN+rVV10's value.", "zero_point_term_to_add_eV": {"r²SCAN+rVV10": -0.01}}, {"quantity": "adsorption energy", "definition": "The energy of the path's start less that of the reactants apart. It's negative where the gas binds. In that state Ge2–B83 formed already, though none of the step's bonds has parted. Only places near the reacting sites were searched.", "eV": {"r²SCAN+rVV10": -1.31, "CCSD(T) on a cluster": -1.15, "HSE06-D3(BJ)": -1.29, "rev-vdW-DF2": -1.06, "RPBE": -0.69, "ωB97M-V on a cluster": -1.13}, "agreement": "The slab's 3 methods with dispersion agree on the sign, and span 0.25 eV, or 19% of r²SCAN+rVV10's value. RPBE, without dispersion, has the same sign as r²SCAN+rVV10.", "zero_point_term_to_add_eV": {"r²SCAN+rVV10": 0.11}}, {"quantity": "reaction energy", "definition": "The energy of the path's end less that of the reactants apart. It's negative where the step releases energy. The product is the minimum in which this path ends, and may not be the lowest.", "eV": {"r²SCAN+rVV10": -1.55, "CCSD(T) on a cluster": -1.52, "HSE06-D3(BJ)": -1.54, "rev-vdW-DF2": -1.24, "RPBE": -0.87, "ωB97M-V on a cluster": -1.49}, "agreement": "The slab's 3 methods with dispersion agree on the sign, and span 0.31 eV, or 20% of r²SCAN+rVV10's value. RPBE, without dispersion, has the same sign as r²SCAN+rVV10.", "zero_point_term_to_add_eV": {"r²SCAN+rVV10": 0.07}}], "rate_constants": {"about": "log₁₀ of rates in s⁻¹ over one saddle at one site, by harmonic transition-state theory. Each takes its method's energies, and r²SCAN+rVV10's quantum vibrations of the atoms that the zero-point terms cover, with those under 50 cm⁻¹ raised to that. The spread is that of the methods with dispersion. It isn't the whole error, since tunnelling, other paths, anharmonic motion and the other atoms' entropy are left out. None is given where a barrier is too low for the theory, or from a molecule that the method binds by under 3kT. They haven't been checked against measurements, and aren't rates of growth or etching.", "tables": [{"of": "From the path's start over the saddle. The molecule can desorb instead, so this doesn't rank gases by how readily they react.", "rates": [{"celsius": 400, "log10_per_second": {"r²SCAN+rVV10": null, "CCSD(T) on a cluster": null, "HSE06-D3(BJ)": null, "rev-vdW-DF2": 12.2, "RPBE": 12.1, "ωB97M-V on a cluster": null}}]}, {"of": "Backwards from the path's end over the saddle.", "rates": [{"celsius": 400, "log10_per_second": {"r²SCAN+rVV10": 10.1, "CCSD(T) on a cluster": 9.7, "HSE06-D3(BJ)": 10.1, "rev-vdW-DF2": 10.1, "RPBE": 10.0, "ωB97M-V on a cluster": 9.6}, "spread_in_decades": 0.5}, {"celsius": 600, "log10_per_second": {"r²SCAN+rVV10": 10.6, "CCSD(T) on a cluster": 10.3, "HSE06-D3(BJ)": 10.6, "rev-vdW-DF2": 10.6, "RPBE": 10.6, "ωB97M-V on a cluster": 10.3}, "spread_in_decades": 0.3}, {"celsius": 800, "log10_per_second": {"r²SCAN+rVV10": 10.9, "CCSD(T) on a cluster": 10.7, "HSE06-D3(BJ)": 11.0, "rev-vdW-DF2": 10.9, "RPBE": 10.9, "ωB97M-V on a cluster": 10.7}, "spread_in_decades": 0.3}, {"celsius": 1000, "log10_per_second": {"r²SCAN+rVV10": 11.2, "CCSD(T) on a cluster": 11.0, "HSE06-D3(BJ)": 11.2, "rev-vdW-DF2": 11.2, "RPBE": 11.1, "ωB97M-V on a cluster": 10.9}, "spread_in_decades": 0.3}]}]}, "states": {"about": "All of these are r²SCAN+rVV10's, unless a key names another method. An atom's number is its place in the cell, and a bonded neighbour is any atom within about 1.3 times the sum of the covalent radii, which at a saddle can be a mere contact. Energies count from the surface before the step, with any arriving gas far away. An imaginary wavenumber is from DFT's curvature along a direction that the optimiser's model gave, so its size is a lower limit. Stiff vibrations are the harmonic ones above 1300 cm⁻¹, of the atoms around the reacting bonds alone. Bader's charges are left out where their basins were doubtful, and on a slab with covalent bonds between like atoms, where their signs can mislead. Löwdin's are on another scale, and are too positive by the electrons that their orbitals miss, as their mean shows. A slab's gap and edges are those of the whole thin slab at its k-points, surface states and underside included, so they aren't the material's own. Those points omit Γ, so they can overstate even the slab's gap, and serve only to compare states. Where a molecule has no bound empty level, its LUMO is a state of its box. The dipole is the whole cell's, and is positive where its positive end is on top.", "in_order": [{"state": "the surface before the step", "is": "a minimum", "stiff_vibrations_per_cm": [2131, 2157], "bonded_neighbours_Å": {"Ge2": "Ge5 2.40, Si4 2.44, Si14 2.52", "Ge5": "Si3 2.38, Si17 2.38, Ge2 2.40"}, "loewdin_charges_e": {"Ge2": -0.13, "Ge5": 0.16, "mean of all atoms": 0.04}, "gap_eV": {"r²SCAN+rVV10": 1.15, "HSE06-D3(BJ)": 1.58}, "band_edges_from_the_vacuum_eV": {"r²SCAN+rVV10": {"highest_filled": -5.23, "lowest_empty": -4.08}, "HSE06-D3(BJ)": {"highest_filled": -5.43, "lowest_empty": -3.86}}, "dipole_e_Å": -0.05}, {"state": "the arriving gas", "is": "a molecule of BH₃", "lengths_Å": {"B83–H84": 1.19}, "stiff_vibrations_per_cm": [2560, 2691, 2692], "bonded_neighbours_Å": {"B83": "H85 1.19, H86 1.19, H84 1.19", "H84": "B83 1.19"}, "loewdin_charges_e": {"B83": 0.02, "H84": 0.06, "mean of all atoms": 0.05}, "homo_lumo_gap_eV": {"r²SCAN+rVV10": 6.27, "HSE06-D3(BJ)": 7.17}}, {"state": "the path's start", "is": "a minimum", "energy_eV": -1.31, "lengths_Å": {"B83–Ge2": 2.16, "H84–Ge5": 1.73, "B83–H84": 1.37}, "stiff_vibrations_per_cm": [1397, 1574, 2153, 2175, 2553, 2669], "bonded_neighbours_Å": {"Ge2": "B83 2.16, Si4 2.39, Si14 2.41, Ge5 2.46", "Ge5": "H84 1.73, B83 2.30, Si3 2.37, Si17 2.37, Ge2 2.46", "B83": "H86 1.19, H85 1.20, H84 1.37, Ge2 2.16, Ge5 2.30", "H84": "B83 1.37, Ge5 1.73"}, "loewdin_charges_e": {"Ge2": 0.01, "Ge5": 0.2, "B83": -0.41, "H84": 0.1, "mean of all atoms": 0.04}, "gap_eV": {"r²SCAN+rVV10": 1.86, "HSE06-D3(BJ)": 2.26}, "dipole_e_Å": -0.14, "other_bonds_since_the_reactants": "Ge5–B83 formed"}, {"state": "the saddle", "is": "a saddle", "energy_eV": -1.23, "lengths_Å": {"B83–Ge2": 2.05, "H84–Ge5": 1.6, "B83–H84": 1.78}, "angles_deg": {"H84–B83–Ge2": 103, "B83–H84–Ge5": 91}, "imaginary_wavenumber_per_cm": 429, "stiff_vibrations_per_cm": [1817, 2155, 2170, 2574, 2693], "bonded_neighbours_Å": {"Ge2": "B83 2.05, Si4 2.37, Si14 2.38, Ge5 2.48", "Ge5": "H84 1.60, Si3 2.36, Si17 2.38, B83 2.41, Ge2 2.48", "B83": "H86 1.19, H85 1.19, Ge2 2.05, Ge5 2.41", "H84": "Ge5 1.60"}, "loewdin_charges_e": {"Ge2": 0.03, "Ge5": 0.1, "B83": -0.3, "H84": 0.05, "mean of all atoms": 0.04}, "gap_eV": {"r²SCAN+rVV10": 1.93, "HSE06-D3(BJ)": 2.35}, "dipole_e_Å": -0.11}, {"state": "the path's end", "is": "a minimum", "energy_eV": -1.55, "lengths_Å": {"B83–Ge2": 1.99, "H84–Ge5": 1.54, "B83–H84": 3.12}, "stiff_vibrations_per_cm": [2058, 2157, 2164, 2582, 2691], "bonded_neighbours_Å": {"Ge2": "B83 1.99, Si4 2.36, Si14 2.38, Ge5 2.49", "Ge5": "H84 1.54, Si3 2.38, Si17 2.40, Ge2 2.49", "B83": "H86 1.19, H85 1.19, Ge2 1.99", "H84": "Ge5 1.54"}, "loewdin_charges_e": {"Ge2": 0.08, "Ge5": 0.06, "B83": -0.2, "H84": -0.02, "mean of all atoms": 0.04}, "gap_eV": {"r²SCAN+rVV10": 2.0, "HSE06-D3(BJ)": 2.44}, "dipole_e_Å": -0.07}]}, "structures": {"about": "Positions in Å of the reacting groups and the atoms that hold them, with the vacuum along +z. The slab is periodic in its plane, so two bonded atoms may be printed a cell apart. The minima and saddles are r²SCAN+rVV10's.", "the path's start": "Ge2 3.67 1.18 15.13; Si3 7.73 1.28 14.81; Si4 1.89 2.74 14.85; Ge5 5.70 2.48 14.62; Si14 3.87 -0.02 13.05; Si17 5.74 4.17 12.95; B83 4.86 2.05 16.71; H84 5.63 3.08 16.24; H85 4.04 2.71 17.28; H86 5.62 1.33 17.26", "the saddle": "Ge2 3.71 1.25 15.00; Si3 7.74 1.29 14.83; Si4 1.89 2.75 14.84; Ge5 5.77 2.60 14.76; Si14 3.86 -0.05 13.01; Si17 5.74 4.16 12.97; B83 4.69 1.74 16.74; H84 5.67 3.15 16.27; H85 4.03 2.49 17.39; H86 5.59 1.09 17.18", "the path's end": "Ge2 3.74 1.31 14.95; Si3 7.73 1.35 14.89; Si4 1.88 2.77 14.87; Ge5 5.79 2.72 14.93; Si14 3.86 -0.02 12.98; Si17 5.75 4.09 12.96; B83 4.46 0.94 16.77; H84 5.84 3.67 16.14; H85 4.10 1.67 17.64; H86 5.33 0.15 16.95"}, "run_times": ["relaxations with the learned potential PET-MAD and D3(BJ) (82 atoms): 38 s on 8 vCPUs (Intel Xeon).", "search for the step's paths with the learned potential PET-MAD and D3(BJ) (86 atoms): 2,177 s on 16 vCPUs (AMD EPYC).", "r²SCAN+rVV10 relaxation in our DFT code, with the learned potential PET-MAD choosing the steps, 3 runs (82 to 86 atoms): 43 to 63 s each on 16 vCPUs (AMD EPYC).", "r²SCAN+rVV10 single point in our DFT code, with a search for lower electronic states, 6 runs (82 to 86 atoms): 67 to 104 s each on 16 vCPUs (AMD EPYC, Intel Xeon).", "r²SCAN+rVV10 relaxation of a molecule in our DFT code, with the learned potential PET-MAD choosing the steps (4 atoms): 18 s on 8 vCPUs (AMD EPYC).", "r²SCAN+rVV10 single point of a molecule in our DFT code, with a search for lower electronic states (4 atoms): 20 s on 8 vCPUs (AMD EPYC).", "r²SCAN+rVV10 search for saddles and their ends in our DFT code, with the learned potential PET-MAD choosing the steps (86 atoms): 370 s on 16 vCPUs (AMD EPYC).", "rev-vdW-DF2 single point of a molecule in our DFT code, with a search for lower electronic states (4 atoms): 9 s on 8 vCPUs (AMD EPYC).", "RPBE single point of a molecule in our DFT code, with a search for lower electronic states (4 atoms): 6 s on 8 vCPUs (AMD EPYC).", "HSE06-D3(BJ) single point of a molecule in our DFT code, with a search for lower electronic states (4 atoms): 12 s on 8 vCPUs (AMD EPYC).", "rev-vdW-DF2 single point in our DFT code, with a search for lower electronic states (82 atoms): 58 s on 16 vCPUs (Intel Xeon).", "RPBE single point in our DFT code, with a search for lower electronic states (82 atoms): 44 s on 16 vCPUs (AMD EPYC).", "HSE06-D3(BJ) single point in our DFT code, with a search for lower electronic states (82 atoms): 13 s on one H200.", "rev-vdW-DF2 single points on 3 structures in our DFT code, with a search for lower electronic states (86 atoms): 140 s on 16 vCPUs (AMD EPYC).", "RPBE single points on 3 structures in our DFT code, with a search for lower electronic states (86 atoms): 135 s on 16 vCPUs (AMD EPYC).", "HSE06-D3(BJ) single points on 3 structures in our DFT code, with a search for lower electronic states (86 atoms): 51 s on one H200.", "r²SCAN+rVV10 force constants by finite differences in our DFT code, 4 runs (82 to 86 atoms): 371 to 726 s each on 16 vCPUs (AMD EPYC).", "r²SCAN+rVV10 force constants by finite differences in our DFT code (4 atoms): 39 s on 8 vCPUs (AMD EPYC).", "single points of a molecule or a capped cluster in HSE06-D3(BJ), ωB97M-V, r²SCAN+rVV10, in a triple-zeta basis, in our DFT code, 5 runs (4 to 22 atoms): 3 to 36 s each on 8 vCPUs (AMD EPYC, Intel Xeon).", "CCSD(T) of a molecule or a capped cluster in a triple-zeta basis, with MP2 in a quadruple-zeta one, in our DFT code, 4 runs (18 to 22 atoms): 79 to 227 s each on 16 vCPUs (AMD EPYC, Intel Xeon).", "CCSD(T) of a molecule or a capped cluster in a triple-zeta basis, with MP2 in a quadruple-zeta one, in our DFT code (4 atoms): 4 s on 8 vCPUs (AMD EPYC)."]}